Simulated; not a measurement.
{"formula": "B2H6", "space_group": "P2_1/c", "property": "orbital make-up of the electronic states", "method": {"name": "r²SCAN+rVV10, with Löwdin's projections of the states", "program": "our DFT code", "known_error": "In our tests on 61 crystals, our DFT code and VASP agreed within 0.05 eV on a centre and 1 point on a share nine times in ten, but another choice of orbitals often changes a share by 10 to 60% of itself, and typically moves a centre by 0.1 eV, or by 0.3 for an early metal's d and 0.7 for a metal's p."}, "notes": ["Our DFT code projects the states on free atoms' orbitals, made orthogonal by Löwdin's method, and our own script averages over energy, so counts and shares are approximate.", "A shell's centre is the mean energy of the middle 80% of its filled states, over all its element's atoms, and its marks are the means around their 10% and 90% points. Its count includes its share of the bonds, so a formally empty shell has one too.", "Energies are from the valence-band top, and states are counted down to −12 eV, or −17 for B 2p. A shell may have gaps between its marks, so its centre is a mean and needn't be a level. Weight in a distant band can pull a mark far out, and the centre too.", "The shares of the highest filled and the lowest empty state are means over any states that are degenerate with them. Those within 0.3 eV can differ, since a flatter band nearby can outweigh that state.", "The rest of the states lies in shells that aren't named, such as most elements' outer s, or in no orbital, as between the atoms.", "The remaining notes are on the crystal's structure and ground state.", "In a crystal of molecules, the gap in r²SCAN+rVV10 was typically 35 to 45% narrower than by G₀W₀ in our tests."], "values": {"filled_shells": {"B 2p": {"electrons_per_atom": 2.4, "centre_eV": -2.14, "lower_mark_eV": -5.5, "upper_mark_eV": -0.3}, "H 1s": {"electrons_per_atom": 0.9, "centre_eV": -2.81, "lower_mark_eV": -8.5, "upper_mark_eV": -0.3}}, "shares_within_0.3_eV_of_the_valence_band_top_percent": {"H 1s": 53, "B 2p": 46, "the rest": 1}, "shares_within_0.3_eV_of_the_conduction_band_bottom_percent": {"B 2p": 93, "H 1s": 2, "the rest": 6}, "shares_of_the_highest_filled_state_percent": {"H 1s": 53, "B 2p": 47, "the rest": 1}, "shares_of_the_lowest_empty_state_percent": {"B 2p": 94, "H 1s": 2, "the rest": 4}}, "structure": {"cell": {"a": 4.222, "b": 6.114, "c": 6.011, "beta": 115.87}, "sites": [["B", "4e", 0.1469, 0.0437, 0.1471], ["H", "4e", 0.0992, 0.5077, 0.821], ["H", "4e", 0.143, 0.6322, 0.5202], ["H", "4e", 0.3907, 0.1544, 0.1693]], "relaxed_in": "r²SCAN+rVV10", "starting_structure": "a measured one from the Crystallography Open Database"}, "ground_state": {"method": "r²SCAN+rVV10", "program": "our DFT code", "energy_above_hull_meV_per_atom": 14, "magnetic_order": "none"}, "notes_on_the_results": {"notes": ["The remaining notes are on the crystal's structure and ground state.", "Its volume ends 12% smaller than in the measured structure from which it began. The calculation leaves out thermal and zero-point expansion."]}, "run_times": {"this_property": ["Our DFT code, r²SCAN+rVV10 single point with density of states (16 atoms, 120 k-points, 1,260-point k-mesh for the density of states): 10 s on 16 vCPUs (AMD EPYC)."]}}